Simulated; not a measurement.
{"title": "Co-reactant's ligand exchange, on α-cristobalite SiO₂(101) with 4.9 single silanols per nm²: first CoCp₂ binds at O–H and loses Cp as CpH; and in this step H₂O replaces the grafted group's Cp with OH, releasing CpH, helped by one H₂O from the gas, which passes the proton on", "sort": "co-reactant's ligand exchange", "process": "Steps of this sort occur in a co-reactant's half-cycle of atomic layer deposition. These molecules and this surface are one of many combinations that were calculated for comparison, and need not be a working process.", "equation": "O–Co(C₅H₅)* + H₂O + H₂O → O–Co(OH)* + CpH + H₂O", "notation": "A star marks what is bound to the surface. The atoms before a grafted atom count the surface's hydrogens that its ligands have taken, and it may be bonded to more. Cp is cyclopentadienyl. Energies from the gas include the helping molecule's own adsorption.", "surface": "α-cristobalite SiO₂(101) with 4.9 single silanols per nm², carrying the product of O–H* + CoCp₂ → O–Co(C₅H₅)* + CpH. As first prepared, its Co atom was bonded to one O and one OH of the face's own", "molecules": ["CoCp₂, bis(cyclopentadienyl)cobalt", "H₂O, water", "CpH, cyclopentadiene"], "series": [{"series": "on α-cristobalite SiO₂(101) with 4.9 single silanols per nm²: first M(C₅H₅)₂ binds at O–H and loses Cp as CpH; and in this step H₂O replaces the grafted group's Cp with OH, releasing CpH, helped by one H₂O from the gas, which passes the proton on", "what_changes": "the central atom M", "here": "Co"}, {"series": "on α-cristobalite SiO₂(101) with 4.9 single silanols per nm²: first CoL₂ binds at O–H and loses L as HL; and in this step H₂O replaces the grafted group's L with OH, releasing HL, helped by one H₂O from the gas, which passes the proton on", "what_changes": "the ligand L", "here": "Cp"}, {"series": "on α-cristobalite SiO₂(101) with 4.9 single silanols per nm²: first CoCp₂ binds at O–H and loses Cp as CpH; and in this step H₂O replaces the grafted group's Cp with OH, releasing CpH, with or without a helper, whose own adsorption counts in energies from the gas", "what_changes": "the helping molecule", "here": "one H₂O from the gas, which passes the proton on"}], "method": {"slab": "The slab was cut from the bulk crystal, with two sheets of tetrahedra. Its lowest layers are held at the bulk's places, and their cut bonds are capped with H. Its top was annealed with the learned potential PET-MAD-S 1.6, and r²SCAN+rVV10 then chose among several forms. The cell has r²SCAN+rVV10's own lattice constants. For this record DFT relaxed all but the 40 held atoms of the slab's 122 (CoSi₃₂C₅H₂₀O₆₄), in a periodic cell of 12.86 by 12.86 Å at 99° (1.63 nm²) that is 25 Å high.", "dft": "Plane-wave PAW DFT in our DFT code, with a cutoff of 540 eV (around which the plane waves fade out), the Γ point alone, Gaussian smearing of 0.01 eV and a dipole correction. Each gas is one molecule in a box, at the same cutoff. Structures were converged on r²SCAN+rVV10's own forces, to 0.03 eV/Å unless a doubt says otherwise, by our optimiser, in which a learned potential only chooses the next point. Each energy is then a single point with a search for lower electronic states, magnetic ones included. The values in HSE06-D3(BJ), rev-vdW-DF2, RPBE and ωB97M-V are such single points on r²SCAN+rVV10's structures, and not those methods' own minima or saddles. RPBE has no dispersion term, so can put a state that dispersion binds, as it does a large adsorbed molecule, far too high.", "search": "Paths were searched with the potential PET-MAD (PET-MAD-S 1.6, learned from r²SCAN without spin), with D3(BJ) added. From 2 choices of reacting atoms it relaxed 227 poses with the bonds half made, tried to climb from 16 of them to saddles, and drove the bonds from 20 other starts, and found 25 paths, repeats included. A second learned potential made 145 further searches for saddles and relaxed 200 poses of the adsorbed gas. 9 of the lowest paths were then tried in DFT. The record gives one that runs downhill from the gas if there is one, and otherwise the lowest, preferring those without side reactions. Each saddle has a negative curvature in DFT, and was followed down on both sides. A lower path, or another reaction altogether, may exist. Any barrier between the gas and the path's start wasn't searched for in DFT.", "zero_point_terms": "They are harmonic, from the vibrations of 17 atoms at and around the reacting bonds, with all the others held. Each is for r²SCAN+rVV10's own states, and needn't suit a method whose value is between others.", "warnings": "The optimiser's points go through the program's interface for dynamics, which can warn of a trajectory's energy whenever the search jumps to an unrelated structure. A real change of electronic state at a given structure shows against its single point, and is then listed as a doubt."}, "known_errors": ["This sort of step missed our check against measurements. Against 4 measured apparent activation energies, of silanes with silica's OH and of water with Al–CH₃, with zero-point terms added, r²SCAN+rVV10 was off by 0.27 eV on average (31% of their mean size), and too low in 2. On the same structures the error was 0.26 eV (30%) in HSE06-D3(BJ), 0.28 eV (33%) in rev-vdW-DF2, 0.48 eV (56%) in RPBE. Of 5 differences over 0.3 eV between those cases, r²SCAN+rVV10 had the right sign in 3, and was off by 0.45 eV (55%) on average. One reference was measured in supercritical CO₂, and one is our slope through two measured rates. No barrier of a metal precursor, or on a nitride, was checked. As a rough test of energies, one molecule's ligand exchanges in r²SCAN+rVV10 released this share of a whole cycle's measured heat, which includes the film's condensation: 72% for Al₂O₃.", "In 97 random steps of this kind, searched with one potential, a second search with twice the tries found a path more than 0.1 eV lower, or one with no barrier, in 16, where barriers averaged 0.9 eV. Three slower ones hadn't ended, and neither search can find a mechanism that wasn't among its routes.", "On our structures, mostly of non-metals, VASP's single points repeated 133 of r²SCAN+rVV10's barriers to 0.008 eV on average (1% of their mean size), and 159 reaction energies to 0.012 eV (1%). A finer k-mesh moved such values by under 0.01 eV on average (under 1%), and by 0.17 eV at most.", "Energies are electronic ones, extrapolated to no smearing, with no zero-point, thermal or entropy terms and no spin–orbit coupling. They hold for this slab and coverage, and the slab's size wasn't varied for this case."], "doubts": ["Some of these results are doubtful; see the notes after them."], "reacting_bonds": {"site_and_mechanism": "at the grafted Co, with H₂O passing the proton on", "bonds_to_form": ["H124–O126", "H127–C114", "Co112–O123"], "bonds_to_break": ["O126–H127", "O123–H124"], "bonds_free_to_break_or_stay": ["Co112–C113", "Co112–C114", "Co112–C115", "Co112–C116", "Co112–C117"]}, "outcome": "One saddle was found on the path. The path's largest rise is from the adsorbed complex to the products apart.", "values": [{"quantity": "barrier", "definition": "The energy of the saddle less that of the adsorbed complex. The path itself starts 0.16 eV above the latter, and no barrier between those two was calculated.", "eV": {"r²SCAN+rVV10": 1.28, "HSE06-D3(BJ)": 1.98, "rev-vdW-DF2": 0.76, "RPBE": 1.2, "ωB97M-V": 2.03}, "agreement": "The slab's 4 methods with dispersion span 1.27 eV, or 99% of r²SCAN+rVV10's value.", "zero_point_term_to_add_eV": {"r²SCAN+rVV10": -0.1}}, {"quantity": "saddle's energy from the gas", "definition": "The energy of the saddle less that of the reactants apart. It's negative where the saddle lies below the gas's level.", "eV": {"r²SCAN+rVV10": -0.3, "HSE06-D3(BJ)": 0.45, "rev-vdW-DF2": -0.73, "RPBE": 0.4, "ωB97M-V": 0.56}, "agreement": "The slab's 4 methods with dispersion disagree on the sign, and span 1.29 eV, or 430% of r²SCAN+rVV10's value. RPBE, without dispersion, has the opposite sign to r²SCAN+rVV10.", "zero_point_term_to_add_eV": {"r²SCAN+rVV10": 0.1}}, {"quantity": "reverse barrier", "definition": "The energy of the saddle less that of the path's end.", "eV": {"r²SCAN+rVV10": 0.84, "HSE06-D3(BJ)": 0.66, "rev-vdW-DF2": 0.72, "RPBE": 0.75, "ωB97M-V": 0.75}, "agreement": "The slab's 4 methods with dispersion span 0.18 eV, or 21% of r²SCAN+rVV10's value.", "zero_point_term_to_add_eV": {"r²SCAN+rVV10": -0.18}}, {"quantity": "largest rise", "definition": "Each method's own largest rise from one state to a later one, between the reactants and the products, among the states that it calculated. In r²SCAN+rVV10 it's from the adsorbed complex to the products apart.", "eV": {"r²SCAN+rVV10": 2.13, "HSE06-D3(BJ)": 2.06, "rev-vdW-DF2": 2.03, "RPBE": 1.2, "ωB97M-V": 2.03}, "agreement": "The slab's 4 methods with dispersion span 0.10 eV, or 5% of r²SCAN+rVV10's value.", "zero_point_term_to_add_eV": {"r²SCAN+rVV10": -0.17}}, {"quantity": "adsorption energy", "definition": "The energy of the adsorbed complex less that of the reactants apart. It's negative where the gas binds, before it reacts. Only places near the reacting sites were searched.", "eV": {"r²SCAN+rVV10": -1.58, "HSE06-D3(BJ)": -1.54, "rev-vdW-DF2": -1.49, "RPBE": -0.8, "ωB97M-V": -1.47}, "agreement": "The slab's 4 methods with dispersion agree on the sign, and span 0.11 eV, or 7% of r²SCAN+rVV10's value. RPBE, without dispersion, has the same sign as r²SCAN+rVV10.", "zero_point_term_to_add_eV": {"r²SCAN+rVV10": 0.21}}, {"quantity": "reaction energy", "definition": "The energy of the products apart less that of the reactants apart. It's negative where the step releases energy. The surface after was relaxed from this path's end, and may not be in its lowest form.", "eV": {"r²SCAN+rVV10": 0.55, "HSE06-D3(BJ)": 0.52, "rev-vdW-DF2": 0.54, "RPBE": 0.4, "ωB97M-V": 0.55}, "agreement": "The slab's 4 methods with dispersion agree on the sign, and span 0.03 eV, or 5% of r²SCAN+rVV10's value. RPBE, without dispersion, has the same sign as r²SCAN+rVV10.", "zero_point_term_to_add_eV": {"r²SCAN+rVV10": 0.04}}, {"quantity": "reaction energy before anything leaves", "definition": "The energy of the path's end less that of the reactants apart.", "eV": {"r²SCAN+rVV10": -1.14, "HSE06-D3(BJ)": -0.21, "rev-vdW-DF2": -1.45, "RPBE": -0.35, "ωB97M-V": -0.19}, "agreement": "The slab's 4 methods with dispersion agree on the sign, and span 1.26 eV, or 111% of r²SCAN+rVV10's value. RPBE, without dispersion, has the same sign as r²SCAN+rVV10.", "zero_point_term_to_add_eV": {"r²SCAN+rVV10": 0.28}}, {"quantity": "desorption energy of what leaves", "definition": "The energy of the products apart less that of the path's end. It includes the surface's relaxation afterwards, and no barrier to it was searched for.", "eV": {"r²SCAN+rVV10": 1.69, "HSE06-D3(BJ)": 0.73, "rev-vdW-DF2": 1.99, "RPBE": 0.75, "ωB97M-V": 0.74}, "agreement": "The slab's 4 methods with dispersion agree on the sign, and span 1.26 eV, or 75% of r²SCAN+rVV10's value. RPBE, without dispersion, has the same sign as r²SCAN+rVV10.", "zero_point_term_to_add_eV": {"r²SCAN+rVV10": -0.24}}], "rate_constants": {"about": "log₁₀ of rates in s⁻¹ over one saddle at one site, by harmonic transition-state theory. Each takes its method's energies, and r²SCAN+rVV10's quantum vibrations of the atoms that the zero-point terms cover, with those under 50 cm⁻¹ raised to that. The spread is that of the methods with dispersion. It isn't the whole error, since tunnelling, other paths, anharmonic motion and the other atoms' entropy are left out. None is given where a barrier is too low for the theory, or from a molecule that the method binds by under 3kT. They haven't been checked against measurements, and aren't rates of growth or etching.", "tables": [{"of": "From the adsorbed complex over the saddle. The molecule can desorb instead, so this doesn't rank gases by how readily they react. The products lie above this saddle, so the whole step can be far slower.", "rates": [{"celsius": 100, "log10_per_second": {"r²SCAN+rVV10": -4.6, "HSE06-D3(BJ)": -14.1, "rev-vdW-DF2": 2.4, "RPBE": -3.5, "ωB97M-V": -14.7}, "spread_in_decades": 17.1}, {"celsius": 200, "log10_per_second": {"r²SCAN+rVV10": -1.4, "HSE06-D3(BJ)": -8.8, "rev-vdW-DF2": 4.2, "RPBE": -0.5, "ωB97M-V": -9.3}, "spread_in_decades": 13.5}, {"celsius": 300, "log10_per_second": {"r²SCAN+rVV10": 0.7, "HSE06-D3(BJ)": -5.4, "rev-vdW-DF2": 5.3, "RPBE": 1.5, "ωB97M-V": -5.9}, "spread_in_decades": 11.2}, {"celsius": 400, "log10_per_second": {"r²SCAN+rVV10": 2.2, "HSE06-D3(BJ)": -3.1, "rev-vdW-DF2": 6.1, "RPBE": 2.8, "ωB97M-V": -3.4}, "spread_in_decades": 9.5}]}, {"of": "Backwards from the path's end over the saddle. The molecule can desorb instead, so this doesn't rank gases by how readily they react.", "rates": [{"celsius": 100, "log10_per_second": {"r²SCAN+rVV10": 4.1, "HSE06-D3(BJ)": 6.6, "rev-vdW-DF2": 5.7, "RPBE": 5.3, "ωB97M-V": 5.3}, "spread_in_decades": 2.5}, {"celsius": 200, "log10_per_second": {"r²SCAN+rVV10": 6.1, "HSE06-D3(BJ)": 8.0, "rev-vdW-DF2": 7.4, "RPBE": 7.0, "ωB97M-V": 7.0}, "spread_in_decades": 1.9}, {"celsius": 300, "log10_per_second": {"r²SCAN+rVV10": 7.4, "HSE06-D3(BJ)": 9.0, "rev-vdW-DF2": 8.4, "RPBE": 8.1, "ωB97M-V": 8.1}, "spread_in_decades": 1.6}, {"celsius": 400, "log10_per_second": {"r²SCAN+rVV10": 8.3, "HSE06-D3(BJ)": 9.7, "rev-vdW-DF2": 9.2, "RPBE": 8.9, "ωB97M-V": 8.9}, "spread_in_decades": 1.4}]}]}, "notes": ["The search met a form of the surface 0.14 eV below the one that it began from, and energies count from the lower. A state that doesn't share that form may be too high by about as much.", "A separate search over sites and conformers found no product of this equation alone that lies more than 0.05 eV below this path's.", "HSE06-D3(BJ)'s values are less sure, since the program warned of the surface before the step and the adsorbed complex (dispersion reference change)."], "states": {"about": "All of these are r²SCAN+rVV10's, unless a key names another method. An atom's number is its place in the cell, and a bonded neighbour is any atom within about 1.3 times the sum of the covalent radii, which at a saddle can be a mere contact. Energies count from the surface before the step, with any arriving gas far away. An imaginary wavenumber is from DFT's curvature along a direction that the optimiser's model gave, so its size is a lower limit. Stiff vibrations are the harmonic ones above 1300 cm⁻¹, of the atoms around the reacting bonds alone. Atoms' moments are Hirshfeld's. A slab's gap and edges are those of the whole thin slab at its k-points, surface states and underside included, so they aren't the material's own. Where a molecule has no bound empty level, its LUMO is a state of its box. The dipole is the whole cell's, and is positive where its positive end is on top.", "in_order": [{"state": "the surface before the step", "is": "a minimum", "lengths_Å": {"Co112–C113": 2.24, "Co112–C114": 2.16, "Co112–C115": 2.15, "Co112–C116": 2.22, "Co112–C117": 2.29}, "bonded_neighbours_Å": {"Co112": "O98 1.88, O104 2.19, C115 2.15, C114 2.16, C116 2.22, C113 2.24, C117 2.29", "C113": "H118 1.08, C117 1.42, C114 1.42, Co112 2.24", "C114": "H119 1.08, C113 1.42, C115 1.43, Co112 2.16", "C115": "H120 1.08, C116 1.42, C114 1.43, Co112 2.15", "C116": "H121 1.08, C117 1.42, C115 1.42, Co112 2.22", "C117": "H122 1.08, C113 1.42, C116 1.42, Co112 2.29"}, "bader_charges_e": {"Co112": 1.16, "C113": -0.13, "C114": -0.16, "C115": -0.15, "C116": -0.13, "C117": -0.09}, "moments_muB": {"cell": 3.0, "Co112": 2.49, "C117": 0.11}, "gap_eV": {"r²SCAN+rVV10": 1.81, "HSE06-D3(BJ)": 3.67}, "band_edges_from_the_vacuum_eV": {"r²SCAN+rVV10": {"highest_filled": -5.15, "lowest_empty": -3.33}, "HSE06-D3(BJ)": {"highest_filled": -5.9, "lowest_empty": -2.23}}, "dipole_e_Å": 0.15}, {"state": "the first arriving gas", "is": "a molecule of H₂O", "lengths_Å": {"O123–H124": 0.96}, "stiff_vibrations_per_cm": [1642, 3811, 3913], "bonded_neighbours_Å": {"O123": "H124 0.96, H125 0.96", "H124": "O123 0.96"}, "bader_charges_e": {"O123": -1.13, "H124": 0.57}, "homo_lumo_gap_eV": {"r²SCAN+rVV10": 7.22, "HSE06-D3(BJ)": 7.97}}, {"state": "the second arriving gas", "is": "a molecule of H₂O", "lengths_Å": {"O126–H127": 0.96}, "stiff_vibrations_per_cm": [1642, 3811, 3913], "bonded_neighbours_Å": {"O126": "H127 0.96, H128 0.96", "H127": "O126 0.96"}, "bader_charges_e": {"O126": -1.13, "H127": 0.57}, "homo_lumo_gap_eV": {"r²SCAN+rVV10": 7.22, "HSE06-D3(BJ)": 7.97}}, {"state": "the adsorbed complex", "is": "a minimum off the path, the lowest that was found with the gas whole, which may lie at another site", "energy_eV": -1.58, "lengths_Å": {"H124–O126": 3.5, "O126–H127": 0.96, "O123–H124": 0.98, "O123–H108": 1.64, "O126–H110": 1.74}, "bonded_neighbours_Å": {"H108": "O104 1.00", "H110": "O106 0.98", "O123": "H125 0.96, H124 0.98", "H124": "O123 0.98", "O126": "H127 0.96, H128 0.98", "H127": "O126 0.96"}, "bader_charges_e": {"H108": 0.67, "H110": 0.65, "O123": -1.19, "H124": 0.63, "O126": -1.21, "H127": 0.59, "sum over the atoms from the gas": 0.05}, "moments_muB": {"cell": 3.0, "Co112": 2.5, "C117": 0.11}, "gap_eV": {"r²SCAN+rVV10": 1.77, "HSE06-D3(BJ)": 3.63}, "dipole_e_Å": 0.29}, {"state": "the path's start", "is": "a minimum", "energy_eV": -1.42, "lengths_Å": {"H124–O126": 1.55, "H127–C114": 3.78, "Co112–O123": 1.99, "O126–H127": 0.97, "O123–H124": 1.02, "Co112–C113": 2.09, "Co112–C114": 2.08, "Co112–C115": 2.07, "Co112–C116": 2.08, "Co112–C117": 2.05}, "other_bonds_since_the_reactants": "O104–Co112 parted"}, {"state": "the saddle", "is": "a saddle", "energy_eV": -0.3, "lengths_Å": {"H124–O126": 0.99, "H127–C114": 1.4, "Co112–O123": 1.88, "O126–H127": 1.36, "O123–H124": 1.76, "Co112–C113": 2.05, "Co112–C114": 2.09, "Co112–C115": 2.06, "Co112–C116": 2.07, "Co112–C117": 2.07}, "angles_deg": {"H127–O126–H124": 95, "O123–H124–O126": 149, "O126–H127–C114": 156, "Co112–C114–H127": 68, "H124–O123–Co112": 89, "C113–Co112–O123": 157, "C114–Co112–O123": 118, "C115–Co112–O123": 101, "C116–Co112–O123": 117, "C117–Co112–O123": 156}, "imaginary_wavenumber_per_cm": 993, "bonded_neighbours_Å": {"Co112": "O98 1.85, O123 1.88, C113 2.05, C115 2.06, C117 2.07, C116 2.07, C114 2.09", "C113": "H118 1.08, C117 1.41, C114 1.46, Co112 2.05", "C114": "H119 1.09, H127 1.40, C113 1.46, C115 1.47, Co112 2.09", "C115": "H120 1.08, C116 1.41, C114 1.47, Co112 2.06", "C116": "H121 1.08, C115 1.41, C117 1.43, Co112 2.07", "C117": "H122 1.08, C113 1.41, C116 1.43, Co112 2.07", "O123": "H125 0.96, Co112 1.88", "H124": "O126 0.99", "O126": "H128 0.98, H124 0.99", "H127": "C114 1.40"}, "bader_charges_e": {"Co112": 1.09, "C113": -0.11, "C114": -0.22, "C115": -0.12, "C116": -0.09, "C117": -0.09, "O123": -1.16, "H124": 0.64, "O126": -1.21, "H127": 0.37}, "moments_muB": {"cell": 1.0, "Co112": 0.96}, "gap_eV": {"r²SCAN+rVV10": 2.09, "HSE06-D3(BJ)": 4.17}, "dipole_e_Å": 0.62, "other_bonds_since_the_reactants": "O104–Co112 parted"}, {"state": "the path's end", "is": "a minimum", "energy_eV": -1.14, "lengths_Å": {"H124–O126": 0.99, "H127–C114": 1.09, "Co112–O123": 1.9, "O126–H127": 2.33, "O123–H124": 2.62, "Co112–C113": 2.11, "Co112–C114": 2.57, "Co112–C115": 2.1, "Co112–C116": 1.99, "Co112–C117": 2.0}, "bonded_neighbours_Å": {"Co112": "O98 1.83, O123 1.90, O126 2.09, C116 1.99, C117 2.00, C115 2.10, C113 2.11", "C113": "H118 1.08, C117 1.40, C114 1.51, Co112 2.11", "C114": "H127 1.09, H119 1.10, C113 1.51, C115 1.51", "C115": "H120 1.08, C116 1.40, C114 1.51, Co112 2.10", "C116": "H121 1.08, C115 1.40, C117 1.44, Co112 1.99", "C117": "H122 1.08, C113 1.40, C116 1.44, Co112 2.00", "O123": "H125 0.96, Co112 1.90", "H124": "O126 0.99", "O126": "H128 0.97, H124 0.99, Co112 2.09", "H127": "C114 1.09"}, "bader_charges_e": {"Co112": 1.23, "C113": -0.11, "C114": 0.07, "C115": -0.11, "C116": -0.11, "C117": -0.09, "O123": -1.15, "H124": 0.64, "O126": -1.2, "H127": 0.05}, "moments_muB": {"cell": 1.0, "Co112": 1.03}, "gap_eV": {"r²SCAN+rVV10": 1.98, "HSE06-D3(BJ)": 3.92}, "dipole_e_Å": 0.83, "other_bonds_since_the_reactants": "Co112–O126 formed, and O104–Co112 parted"}, {"state": "the surface after the step", "is": "a minimum", "lengths_Å": {"Co112–O123": 1.84}, "stiff_vibrations_per_cm": [3826], "bonded_neighbours_Å": {"Co112": "O98 1.83, O123 1.84, O104 2.07", "O123": "H125 0.96, Co112 1.84"}, "bader_charges_e": {"Co112": 1.31, "O123": -1.19}, "moments_muB": {"cell": 3.0, "Co112": 2.62, "O123": 0.13, "O98": 0.12}, "gap_eV": {"r²SCAN+rVV10": 2.17, "HSE06-D3(BJ)": 4.84}, "band_edges_from_the_vacuum_eV": {"r²SCAN+rVV10": {"highest_filled": -5.33, "lowest_empty": -3.16}, "HSE06-D3(BJ)": {"highest_filled": -6.92, "lowest_empty": -2.08}}, "dipole_e_Å": 0.08}, {"state": "the first leaving gas", "is": "a molecule of C₅H₆", "lengths_Å": {"H127–C114": 1.1}, "bonded_neighbours_Å": {"C113": "H118 1.08, C117 1.35, C114 1.50", "C114": "H127 1.10, H119 1.10, C115 1.50, C113 1.50", "C115": "H120 1.08, C116 1.35, C114 1.50", "C116": "H121 1.08, C115 1.35, C117 1.46", "C117": "H122 1.08, C113 1.35, C116 1.46", "H127": "C114 1.10"}, "bader_charges_e": {"C113": -0.05, "C114": 0.02, "C115": -0.05, "C116": -0.04, "C117": -0.04, "H127": 0.03}, "homo_lumo_gap_eV": {"r²SCAN+rVV10": 4.15, "HSE06-D3(BJ)": 5.0}}, {"state": "the second leaving gas", "is": "a molecule of H₂O", "lengths_Å": {"H124–O126": 0.96}, "stiff_vibrations_per_cm": [1642, 3808, 3912], "bonded_neighbours_Å": {"H124": "O126 0.96", "O126": "H124 0.96, H128 0.96"}, "bader_charges_e": {"H124": 0.57, "O126": -1.13}, "homo_lumo_gap_eV": {"r²SCAN+rVV10": 7.22, "HSE06-D3(BJ)": 7.97}}]}, "structures": {"about": "Positions in Å of the reacting groups and the atoms that hold them, with the vacuum along +z. The slab is periodic in its plane, so two bonded atoms may be printed a cell apart. The minima and saddles are r²SCAN+rVV10's.", "the path's start": "O98 1.30 11.54 13.73; Co112 0.86 10.94 15.44; C113 -0.97 9.96 15.72; C114 -0.12 9.74 16.82; C115 0.21 11.02 17.40; C116 -0.45 12.02 16.65; C117 -1.14 11.37 15.59; H118 -1.38 9.21 15.06; H119 0.25 8.79 17.16; H120 0.84 11.18 18.26; H121 -0.39 13.09 16.81; H122 -1.71 11.87 14.81; O123 2.74 10.31 15.64; H124 2.70 9.30 15.48; H125 3.04 10.42 16.54; O126 2.70 7.76 15.33; H127 2.01 7.40 14.75; H128 3.54 7.63 14.87", "the saddle": "O98 1.31 11.49 13.71; Co112 1.04 10.85 15.43; C113 -0.30 9.32 15.14; C114 0.73 8.89 16.08; C115 0.62 9.85 17.18; C116 -0.40 10.78 16.91; C117 -0.98 10.44 15.65; H118 -0.48 8.87 14.18; H119 0.99 7.84 16.22; H120 1.28 9.87 18.04; H121 -0.67 11.62 17.53; H122 -1.76 10.99 15.14; O123 2.69 11.65 15.85; H124 3.47 10.08 15.74; H125 2.77 11.90 16.78; O126 3.39 9.09 15.74; H127 2.04 9.08 15.64; H128 3.93 8.75 14.98", "the path's end": "O98 1.43 11.44 13.61; Co112 1.48 11.12 15.42; C113 0.29 9.39 15.63; C114 1.02 9.08 16.91; C115 1.18 10.50 17.40; C116 0.15 11.30 16.88; C117 -0.41 10.59 15.76; H118 0.14 8.68 14.82; H119 0.41 8.47 17.60; H120 1.82 10.79 18.22; H121 -0.12 12.30 17.20; H122 -1.16 10.97 15.08; O123 2.55 12.68 15.52; H124 3.89 10.50 14.94; H125 2.72 12.96 16.43; O126 3.19 9.91 15.31; H127 1.97 8.57 16.77; H128 3.16 9.18 14.67"}, "notes_on_the_results": {"doubts": ["The path was built on another form of the surface, to which the potential relaxed it. In DFT that lies 0.20 eV above the prepared one, whose place it takes as the reference.", "The total spin changes between the reactants apart and the path's start. The crossing between the spin states wasn't calculated, and may lie higher or slow the step.", "The total spin changes between the path's end and the products apart. The crossing between the spin states wasn't calculated, and may lie higher or slow the step.", "The program warned of the electronic state or energy of the path's start (changed spin)."]}, "run_times": ["search for the lowest product with the learned potential PET-MAD and D3(BJ), 2 runs (128 to 133 atoms): 395 to 744 s each on 16 vCPUs (AMD EPYC, Intel Xeon).", "first guesses at the step's saddles with the learned potential PET-MAD and D3(BJ), 2 runs (128 to 133 atoms): 310 to 521 s each on 16 vCPUs (AMD EPYC, Intel Xeon).", "relaxations with a learned potential, and not DFT, 3 runs (114 to 128 atoms): 28 to 102 s each on one shared H100.", "checks of the proposed structures with the learned potential PET-MAD and D3(BJ), 3 runs (128 to 133 atoms): 76 to 409 s each on 8 vCPUs (AMD EPYC, Intel Xeon).", "r²SCAN+rVV10 relaxation in our DFT code, with the learned potential PET-MAD choosing the steps, 17 runs (112 to 128 atoms): 32 to 2,098 s each on 16 vCPUs (AMD EPYC, Intel Xeon).", "r²SCAN+rVV10 single point in our DFT code, with a search for lower electronic states, 20 runs (112 to 128 atoms): 43 to 612 s each on 16 vCPUs (AMD EPYC, Intel Xeon).", "r²SCAN+rVV10 relaxation of a molecule in our DFT code, with the learned potential PET-MAD choosing the steps (21 atoms): 61 s on 16 vCPUs (AMD EPYC).", "r²SCAN+rVV10 single point of a molecule in our DFT code, with a search for lower electronic states (21 atoms): 43 s on 16 vCPUs (Intel Xeon).", "search for the step's paths with the learned potential PET-MAD and D3(BJ) (128 atoms): 5,409 s on 16 vCPUs (AMD EPYC).", "searches for saddles and their ends with a learned potential, and not DFT, 3 runs (128 atoms): 26 to 658 s each on one shared H100.", "turning groups about their bonds, with no energies: 2 s on 4 vCPUs (Intel Xeon).", "r²SCAN+rVV10 relaxation of a molecule in our DFT code, with the learned potential PET-MAD choosing the steps, 4 runs (3 to 11 atoms): 12 to 37 s each on 8 vCPUs (AMD EPYC).", "r²SCAN+rVV10 single point of a molecule in our DFT code, with a search for lower electronic states, 4 runs (3 to 11 atoms): 15 to 54 s each on 8 vCPUs (AMD EPYC, Intel Xeon).", "r²SCAN+rVV10 search for saddles and their ends in our DFT code, with the learned potential PET-MAD choosing the steps (128 atoms): 11,219 s on 16 vCPUs (Intel Xeon).", "rev-vdW-DF2 single point of a molecule in our DFT code, with a search for lower electronic states, 3 runs (3 to 11 atoms): 11 to 20 s each on 8 vCPUs (AMD EPYC).", "RPBE single point of a molecule in our DFT code, with a search for lower electronic states, 3 runs (3 to 11 atoms): 6 to 12 s each on 8 vCPUs (AMD EPYC).", "HSE06-D3(BJ) single point of a molecule in our DFT code, with a search for lower electronic states, 3 runs (3 to 11 atoms): 12 to 30 s each on 8 vCPUs (AMD EPYC).", "ωB97M-V single point of a molecule in our DFT code, with a search for lower electronic states, 3 runs (3 to 11 atoms): 34 to 442 s each on 8 vCPUs (AMD EPYC, Intel Xeon).", "rev-vdW-DF2 single point in our DFT code, with a search for lower electronic states (122 atoms): 140 s on 16 vCPUs (AMD EPYC).", "RPBE single point in our DFT code, with a search for lower electronic states (122 atoms): 114 s on 16 vCPUs (Intel Xeon).", "HSE06-D3(BJ) single point in our DFT code, with a search for lower electronic states (122 atoms): 25 s on one H100.", "ωB97M-V single point in our DFT code, with a search for lower electronic states (122 atoms): 56 s on one H100.", "rev-vdW-DF2 single points on 4 structures in our DFT code, with a search for lower electronic states (128 atoms): 347 s on 16 vCPUs (AMD EPYC).", "RPBE single points on 4 structures in our DFT code, with a search for lower electronic states (128 atoms): 556 s on 16 vCPUs (Intel Xeon).", "HSE06-D3(BJ) single points on 4 structures in our DFT code, with a search for lower electronic states (128 atoms): 84 s on one H100.", "ωB97M-V single points on 4 structures in our DFT code, with a search for lower electronic states (128 atoms): 224 s on one H100.", "r²SCAN+rVV10 force constants by finite differences in our DFT code, 5 runs (114 to 128 atoms): 375 to 3,555 s each on 16 vCPUs (AMD EPYC, Intel Xeon).", "r²SCAN+rVV10 force constants by finite differences in our DFT code, 3 runs (3 to 11 atoms): 35 to 256 s each on 8 vCPUs (AMD EPYC)."]}